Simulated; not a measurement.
{"what": "The least recoil energy that knocks ZrCl off a surface, as in sputtering and in the ion step of plasma atomic layer etching", "surface": "bare monoclinic ZrO₂(-111), then modified (O replaced by 2 Cl: 4 in the cell, or 3.0 per nm²)", "kick": "It's given to the group ZrCl, led by its Zr, with ligands that it shared with its neighbours, along the outward normal. All its atoms get the same velocity, whereas a real collision usually hits one. Of a recoil of the Zr alone, only 72% would be the motion of the group as a whole, so its threshold could be quite different.", "series": "Other records change the material, its ending, the modifier, its coverage, the kicked atoms or the angle.", "method": "Born–Oppenheimer molecular dynamics in plane-wave PAW DFT, with r²SCAN in VASP, a cutoff of 400 eV and no dipole correction. It has Γ alone, Gaussian smearing of 0.08 eV, whose free energy it follows, and the PAW files Cl, O and Zr_sv.", "search": "The kicked atoms are given one common velocity, and the rest start still, at 0 K. Velocity Verlet moves them on VASP's forces, with no thermostat and a time step that keeps each move under about 0.1 Å. As bonds stretch, the electrons are solved again from spin-polarised starts, and a lower state is taken. A trial near the threshold then goes back to about where that state became the lower. The energy that it still gains is added to the outward motion of the kicked atoms and their ligands. A trial ends once the leading atom has turned back, or has come clear, with whatever it carries, by 2.5 Å more than the covalent radii's sum and at least 4 Å, or by 0.8 Å less once it's over the whole slab and pulled by under 0.2 eV/Å. One that does neither in 1.6 ps or 700 steps, or that nears the slab's next image, counts as not leaving. One that is clear counts as leaving if it has energy to spare. That is its kinetic energy along the normal, less the binding that remains and the numerical drift of the total energy, of which a hot molecule, or one with atoms that weren't kicked, is charged only its rise's share. The binding comes from the slab and the fragment calculated apart, each neutral and as it stands. Kicks are tried until one that takes it off and one that doesn't lie within 6%. That assumes that a stronger kick never does less, which can fail where the atom runs into others or can take them with it. Where that seemed likely, a weaker kick was tried too.", "limits": "This is one site and one direction, and counts only the first flight. What leaves is taken to be neutral, and the electrons stay in their lowest state that was found. Their total spin is free to change, which a real flight may be too quick for, and would then cost more. There are no vibrations, which would spread the threshold, and no spin–orbit coupling, which would lower it for a heavy open-shell atom. It isn't the ion energy at which sputtering begins, since an ion passes on only part of its energy, and that has to be turned outwards.", "check_against_measurements": "Three thresholds in r²SCAN were checked against electron-beam damage. A threshold's largest part is the energy to free an atom, which was checked by 24 elements' cohesive energies, without zero-point or spin–orbit terms. In r²SCAN those are a mean of 0.36 eV (6%) off, and the differences between elements 0.51 eV (25%), of which 94% have the right sign. The three thresholds meet the marks that were set beforehand, and those differences miss theirs, of 20%. Neither check has a surface of this sort, so it's unchecked.", "slab": "Zr₃₆Cl₈O₆₈, over 133 Å². The slab was cut from the bulk crystal, with 3 trilayers, of which the lowest is held. Its back is bare and relaxed. The modified layer is the lowest, in r²SCAN+rVV10 in our DFT code, of those that learned potentials proposed after 9,265 trial structures. A plasma leaves a layer that is less ordered, and often thicker. Its lattice is r²SCAN+rVV10's, from our DFT code. Its free atoms were relaxed in r²SCAN in VASP, to a largest force of 0.03 eV/Å.", "threshold_in_r²SCAN": {"eV": 21.3, "between_eV": [20.77, 21.91], "found": "as the middle of those two kicks, to within 2.7%", "the_Zr_leaves_just_above_it_as": "ZrClO₂"}, "the_kicked_atoms": {"about": "In r²SCAN, before the kick. Bonds are judged by distance, up to 1.25 times the covalent radii's sum, but none is counted between a compound's cations, and only one for an H on a non-metal. Bader's charges scatter by about 0.1 e between like atoms.", "kicked_mass_Da": 126.7, "depth_of_the_Zr_under_the_highest_atom_Å": 2.35, "bonds_to_the_rest_Å": {"Zr–O": [1.99, 2.0, 2.05, 2.16], "Zr–Cl": [2.77], "Cl–Zr": [2.65]}, "bonds_within_the_group_Å": {"Zr–Cl": [2.56]}, "in_the_way": "Going straight, a kicked Zr would pass 2.47 Å from Cl 105. They're 2.77 Å apart at rest, and their covalent radii sum to 2.77. So it probably has to squeeze past, and the threshold may not be a measure of its bonds alone.", "Bader_charges_e": {"the_kicked_Zr": 2.56, "the_whole_group": 1.89, "mean_of_the_atoms_that_hold_it": {"Cl": -0.71, "O": -1.31, "Zr": 2.62}}, "the_slab's_gap_on_these_k_points_eV": 3.58}, "frozen_removal_energy": {"about": "The energy to take the kicked atoms far away with every atom frozen, theirs and the slab's, as single points on the r²SCAN structure. The slab and the free atoms are each neutral, and each the lowest that a few starting spins led to. The other methods start from r²SCAN's electronic states, and only rVV10 has long-range dispersion. Nothing relaxes, so it's more than a desorption energy.", "eV": {"r²SCAN": 18.77, "r²SCAN+rVV10": 19.27, "PBEsol": 19.08, "RPBE": 16.66, "HSE06": 18.86}, "the_methods": "agree that it costs energy", "spread_eV": 2.61, "spread_%_of_r²SCAN's": 13.9, "moments_in_r²SCAN_μB": {"free ZrCl": 3, "the slab that is left": 3.0}}, "trials_in_r²SCAN": [{"kick_eV": 20.77, "outcome": "the Zr turned back", "after_fs": 272, "steps_calculated": 117, "highest_rise_of_the_group's_centre_Å": 4.69, "drift_of_the_total_energy_%_of_the_kick": 2.7}, {"kick_eV": 21.91, "outcome": "ZrClO₂ leaves", "after_fs": 336, "steps_calculated": 149, "highest_rise_of_the_group's_centre_Å": 6.19, "kinetic_energy_along_the_normal_eV": 0.77, "binding_that_remains_eV": 0.32, "spare_eV": 0.23, "gained_by_changes_of_spin_state_eV": 0.01, "drift_of_the_total_energy_%_of_the_kick": 2.2}, {"kick_eV": 23.31, "outcome": "ZrClO₂ leaves", "after_fs": 253, "steps_calculated": 123, "highest_rise_of_the_group's_centre_Å": 6.7, "kinetic_energy_along_the_normal_eV": 2.48, "binding_that_remains_eV": 0.28, "spare_eV": 1.94, "gained_by_changes_of_spin_state_eV": 0.01, "drift_of_the_total_energy_%_of_the_kick": 1.8}, {"kick_eV": 26.58, "outcome": "ZrClO₂ leaves", "after_fs": 176, "steps_calculated": 99, "highest_rise_of_the_group's_centre_Å": 6.31, "kinetic_energy_along_the_normal_eV": 5.81, "binding_that_remains_eV": 0.68, "spare_eV": 4.88, "gained_by_changes_of_spin_state_eV": 0.03, "drift_of_the_total_energy_%_of_the_kick": 1.3}], "the_slowest_flight_that_left": {"about": "In r²SCAN, after the kick of 21.91 eV. The rise, the kinetic energy and the pull are along the normal, for the centre of mass of the kicked atoms with any ligands that hung on them, less any that have broken away. Their moment is that within the PAW spheres, which hold only part of it.", "columns": ["fs", "rise_Å", "kinetic_energy_eV", "the_cell's_potential_energy_eV", "pull_back_eV_per_Å", "moment_μB"], "rows": [[9.17, 0.52, 20.07, 1.75, 5.71, 0.0], [19.05, 1.04, 16.82, 4.27, 6.37, 0.0], [29.54, 1.55, 13.64, 6.01, 6.23, 0.0], [40.68, 2.03, 10.65, 7.23, 6.35, 0.0], [54.04, 2.52, 7.6, 8.12, 5.47, 0.0], [70.72, 3.04, 5.5, 9.49, 3.65, 0.0], [89.89, 3.54, 3.28, 12.48, 4.07, 0.0], [112.39, 4.01, 3.31, 13.07, -2.58, 0.0], [136.26, 4.5, 1.57, 13.87, 6.15, 0.0], [173.95, 5.02, 0.85, 16.53, 5.36, 0.0], [224.61, 5.51, 0.28, 16.28, 1.39, 0.0], [302.43, 6.01, 0.27, 15.34, -0.83, 0.09]], "hardest_pull_eV_per_Å": 6.62, "at_a_rise_of_Å": 4.42, "as_ZrClO₂_comes_clear": {"angle_from_the_normal_deg": 41, "kinetic_energy_of_its_sideways_motion_eV": 0.58, "kinetic_energy_of_its_rotation_and_vibration_eV": 1.38, "kinetic_energy_of_the_slab_eV": 4.22, "largest_move_of_an_atom_of_the_slab_Å": 0.64}}, "tests_of_the_method": {"The frozen removal energy in r²SCAN on a shifted 2×2 mesh": {"eV": 18.81, "difference_eV": 0.03, "difference_%": 0.2}}, "structure": {"about": "In Å, with atoms counted from 0.", "cell": [[11.97, 0.0, 0.0], [-4.981, 11.115, 0.0], [0.0, 0.0, 24.2]], "symbols": ["O", "O", "O", "O", "O", "O", "O", "O", "O", "Zr", "Zr", "Zr", "O", "O", "O", "Zr", "Zr", "Zr", "Zr", "Zr", "Zr", "O", "O", "O", "Zr", "Zr", "Zr", "O", "O", "O", "O", "O", "O", "O", "O", "O", "O", "O", "O", "O", "O", "O", "O", "O", "O", "Zr", "Zr", "Zr", "O", "O", "O", "Zr", "Zr", "Zr", "Zr", "Zr", "Zr", "O", "O", "O", "Zr", "Zr", "Zr", "O", "O", "O", "O", "O", "O", "O", "O", "O", "O", "O", "O", "O", "O", "O", "O", "O", "O", "Zr", "Zr", "Zr", "O", "O", "O", "Zr", "Zr", "Zr", "Zr", "Zr", "Zr", "O", "O", "O", "Zr", "Zr", "Zr", "O", "O", "O", "O", "O", "Cl", "Cl", "Cl", "Cl", "Cl", "Cl", "Cl", "Cl"], "positions": [[-3.298, 10.642, 2.0], [2.352, 6.937, 2.0], [8.003, 3.232, 2.0], [5.032, 4.147, 2.446], [10.682, 0.442, 2.446], [-0.619, 7.852, 2.446], [4.436, 0.532, 2.537], [5.106, 7.942, 2.537], [-1.214, 4.237, 2.537], [-1.773, 9.757, 2.899], [3.877, 6.052, 2.899], [9.528, 2.347, 2.899], [2.582, 4.364, 2.926], [8.232, 0.659, 2.926], [-3.069, 8.069, 2.926], [3.832, 2.599, 3.155], [4.501, 10.009, 3.155], [-1.819, 6.304, 3.155], [0.657, 3.833, 3.431], [6.307, 0.128, 3.431], [6.976, 7.538, 3.431], [1.8, 2.027, 3.142], [2.47, 9.437, 3.142], [8.12, 5.732, 3.142], [0.589, 0.353, 3.428], [1.258, 7.762, 3.428], [6.909, 4.058, 3.428], [5.876, 2.143, 3.948], [6.546, 9.553, 3.948], [0.226, 5.848, 3.948], [0.108, 9.667, 4.149], [5.758, 5.962, 4.149], [-0.562, 2.257, 4.149], [-2.708, 10.508, 4.498], [2.943, 6.803, 4.498], [8.593, 3.098, 4.498], [3.749, 2.963, 5.126], [4.448, 10.368, 5.14], [-1.887, 6.658, 5.153], [1.024, 3.917, 5.526], [6.69, 0.193, 5.523], [7.385, 7.608, 5.541], [0.249, 0.309, 5.739], [0.929, 7.742, 5.755], [6.574, 4.031, 5.74], [5.526, 2.085, 6.063], [6.242, 9.46, 6.045], [-0.13, 5.802, 6.097], [4.253, 0.468, 6.248], [4.936, 7.873, 6.193], [-1.391, 4.15, 6.289], [0.397, 9.725, 6.337], [6.048, 6.015, 6.336], [-0.269, 2.309, 6.309], [-2.697, 10.99, 6.482], [2.967, 7.295, 6.481], [8.61, 3.543, 6.513], [-1.556, 9.153, 6.58], [4.101, 5.459, 6.579], [9.771, 1.706, 6.587], [2.791, 3.884, 6.757], [8.457, 0.155, 6.762], [-2.8, 7.553, 6.831], [1.761, 1.896, 7.096], [2.497, 9.312, 7.114], [8.137, 5.553, 7.125], [1.674, 5.713, 7.306], [7.316, 1.977, 7.243], [-3.98, 9.406, 7.334], [4.477, 2.987, 7.588], [5.222, 10.294, 7.637], [-1.127, 6.625, 7.677], [0.479, 10.135, 8.402], [6.111, 6.571, 8.414], [-0.252, 2.74, 8.454], [-2.4, 11.118, 8.634], [3.306, 7.369, 8.635], [8.964, 3.473, 8.751], [2.408, 3.756, 8.888], [8.236, 0.172, 8.91], [-3.234, 7.446, 8.963], [1.543, 1.773, 9.252], [2.165, 9.154, 9.239], [7.842, 5.461, 9.208], [0.186, 0.223, 9.499], [0.909, 7.604, 9.44], [6.51, 3.919, 9.141], [2.086, 5.796, 9.493], [7.451, 2.06, 9.483], [-3.584, 9.48, 9.507], [4.532, 3.326, 9.601], [5.271, 10.603, 9.589], [-1.103, 7.074, 9.847], [5.618, 1.391, 9.32], [6.439, 8.904, 9.92], [0.141, 5.215, 9.813], [-0.702, 11.017, 9.895], [4.975, 7.281, 9.956], [-1.194, 3.743, 9.903], [-1.523, 9.065, 9.809], [4.138, 5.289, 9.931], [3.339, 1.779, 10.3], [4.0, 9.162, 10.265], [-2.372, 5.376, 10.267], [0.561, 2.774, 11.494], [9.527, 1.612, 11.157], [1.168, 10.211, 11.432], [6.772, 6.271, 11.468], [6.331, 2.772, 11.74], [2.803, 6.897, 11.728], [-0.875, 7.18, 12.25], [9.086, 10.562, 11.73]], "held_atoms": [0, 1, 2, 3, 4, 5, 6, 7, 8, 9, 10, 11, 12, 13, 14, 15, 16, 17, 18, 19, 20, 21, 22, 23, 24, 25, 26, 27, 28, 29, 30, 31, 32, 33, 34, 35], "kicked_atoms": [98, 104], "direction_of_the_kick": [0, 0, 1], "moves_of_over_0.2_Å_by_the_end_of_the_trial_at_21.91_eV": {"O 63": [0.16, -0.13, 0.01], "O 74": [0.2, -0.05, -0.13], "O 77": [-0.19, 0.09, -0.01], "O 79": [-0.16, -0.15, 0.04], "O 80": [-0.03, -0.12, 0.22], "Zr 81": [-0.1, -0.17, -0.11], "Zr 91": [-0.04, -0.17, 0.17], "O 95": [-0.02, 0.57, 8.81], "Zr 97": [-0.14, -0.14, 0.0], "Zr 98": [0.9, 2.64, 6.82], "O 99": [0.07, 0.04, 0.27], "O 102": [-0.07, -0.15, 0.15], "O 103": [2.9, -0.57, 6.01], "Cl 104": [-2.31, 5.85, 4.55], "Cl 105": [-0.1, -0.19, -0.07], "Cl 106": [-0.16, -0.12, 0.13], "Cl 108": [-0.34, -0.21, -0.06], "Cl 109": [-0.01, -0.28, -0.06], "Cl 110": [-0.36, -0.53, 0.06], "Cl 111": [-0.38, -0.23, 0.12]}}, "run_times": ["r²SCAN relaxation in VASP (112 atoms): 921 s on 32 vCPUs (AMD EPYC).", "single point in VASP (r²SCAN), 7 runs (108 to 112 atoms): 190 to 1,768 s each on 32 vCPUs (AMD EPYC).", "single points of a free atom or molecule in VASP, in several spin states (r²SCAN), 4 runs (2 to 4 atoms): 217 to 498 s each on 16 vCPUs (AMD EPYC).", "a leg of a r²SCAN trajectory in VASP, 19 runs (112 atoms): 1,114 to 5,484 s each on 32 vCPUs (AMD EPYC, Intel Xeon).", "single points in VASP (r²SCAN, r²SCAN+rVV10, PBEsol, RPBE), 2 runs (110 to 112 atoms): 274 to 978 s each on 32 vCPUs (AMD EPYC).", "single points of a free atom or molecule in VASP, in several spin states (r²SCAN, r²SCAN+rVV10, PBEsol, RPBE) (2 atoms): 656 s on 16 vCPUs (Intel Xeon).", "r²SCAN single point in VASP, with Bader's charges by critic2 (112 atoms): 288 s on 32 vCPUs (AMD EPYC).", "single points in VASP (r²SCAN, HSE06), 2 runs (110 to 112 atoms): 816 to 5,112 s each on 32 vCPUs (AMD EPYC, Intel Xeon).", "single points of a free atom or molecule in VASP, in several spin states (r²SCAN, HSE06) (2 atoms): 603 s on 16 vCPUs (AMD EPYC)."]}